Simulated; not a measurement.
{"formula": "ScV2O4", "space_group": "I4_1/amd", "property": "relaxed structure and formation energy", "method": {"name": "r²SCAN+U (U = 1 eV on V)", "program": "dft", "known_error": "On oxides and halides with a U in our tests, it missed measured formation enthalpies by 0.03 eV per atom and volumes by 1% on average. Its competing phases and elements may have used any of our builds. Put on one zero, their energies agreed within 0.13 meV per atom in nine of ten, but about one magnetic run in fifty ended in another state."}, "notes": ["A learned potential took the relaxation's first steps, and DFT finished it. No distortion of lower symmetry was looked for, except any that an order of spins or orbitals brings, so the crystal may be unstable against one.", "The hull is built from a list of measured and predicted phases of these elements, in the same method. Most of those were relaxed by a learned potential and then loosely by DFT, which in a few left the potential's cell as it was.", "The energies of the metals with a U, and of O₂, F₂ and Cl₂, each have a shift that is fitted to measured formation enthalpies.", "The formation energy is relative to hcp Sc (ferromagnetic in r²SCAN, unlike the real metal; the moments lower that metal by about 40 meV per Sc atom), V's fitted energy and O₂'s fitted energy.", "Our list of phases has no other structure of this formula, so none was compared.", "r²SCAN+U can choose the wrong magnetic order, or give one to a crystal that really has none."], "caution": "Some of these results are doubtful; see the notes after them.", "structure": {"origin_choice": 2, "cell": {"a": 5.995, "c": 8.836}, "sites": [["Sc", "4a", 0, 0.75, 0.125], ["V", "8d", 0, 0, 0.5], ["O", "16h", 0, 0.0131, 0.2615]], "relaxed_in": "r²SCAN+U (U = 1 eV on V)", "before_relaxation": {"source": "a calculated one from the Open Quantum Materials Database", "space_group": "I4_1/amd", "origin_choice": 2, "cell": {"a": 6.043, "c": 8.915}, "sites": [["Sc", "4a", 0, 0.75, 0.125], ["V", "8d", 0, 0, 0.5], ["O", "16h", 0, 0.0112, 0.2617]]}}, "values": {"formation_energy_eV_per_atom": -2.895, "energy_above_hull_meV_per_atom": 27, "band_gap_eV": 0.0, "states_at_fermi_level_per_eV_per_atom": 0.14, "unenhanced_sommerfeld_coefficient_mJ_per_K2_per_mol_of_atoms": 0.34, "density_g_per_cm3": 4.41, "volume_Å3_per_atom": 11.34, "magnetic_order": "antiferromagnetic", "kind_of_order_is_decided_in_this_method": true, "net_moment_μB_per_formula_unit": 0.0, "dimensions_of_bonding": 3, "is_polar": false, "nearest_neighbours_Å": {"Sc–O": 1.99, "V–O": 2.07}, "neighbours": {"Sc": "4 O at 1.99 Å [ScO₄ tetrahedron, angles 105 to 112°]", "V": "6 O (4 at 2.07 and 2 at 2.11 Å) [VO₆ octahedron, angles 86 to 94°]", "O": "1 Sc at 1.99 Å and 3 V (2 at 2.07 and 1 at 2.11 Å)"}, "shortest_distances_of_other_pairs_Å": {"V–V": 3.0, "Sc–V": 3.53, "Sc–Sc": 3.72}, "lowest_mixture_of_other_formulas": [{"formula": "V5O6", "space_group": "P-1", "share_of_atoms": 0.393, "formation_energy_eV_per_atom": -2.315, "structure_is_from": "our own calculations"}, {"formula": "Sc2O3", "space_group": "Ia-3", "share_of_atoms": 0.357, "formation_energy_eV_per_atom": -3.946, "structure_is_from": "the Materials Project"}, {"formula": "V3O4", "space_group": "I4_1md", "share_of_atoms": 0.25, "formation_energy_eV_per_atom": -2.413, "structure_is_by_analogy": true}], "energy_above_that_mixture_meV_per_atom": 27}, "notes_on_the_results": {"notes": ["The states at the Fermi level are averaged over about 0.1 eV. Its bands overlap so little that this average may be what gives it most of them, so they and the Sommerfeld coefficient are only rough.", "Through its 4 O, Sc shares corners with 12 V. Through its 6 O, V shares edges with 6 V, and corners with 6 Sc.", "Occupations of the d shells' natural orbitals, out of 1 for each spin, with U = 1 eV on V: V, majority 0.98 × 2, 0.54, 0.21, 0.19 and minority 0.18, 0.16, 0.07, 0.06 × 2.", "The electrons with a U may settle in several states, and this is the lowest that a search found in this cell.", "It has no gap, as the valence and conduction bands overlap, by at least 0.06 eV.", "The crystal comes out as a metal with its U, which suits insulators: a U favours moments, and an order of charges or orbitals that would open a gap can be missed."]}, "run_times": {"relaxation_and_ground_state": ["The learned potential PET-OMat, first guess at the structure, which DFT may not use (14 atoms): 9 s on 4 vCPUs (Intel Xeon).", "r²SCAN+U single point, 10 runs: from 8 s (14 atoms, 75 k-points, spin-polarised) to 3.0 min (28 atoms, 144 k-points, spin-polarised) on 4 vCPUs, summing to 5.1 min.", "r²SCAN+U single point, 7 runs (spin-polarised): from 10 s (14 atoms, 200 k-points, light settings) to 32 s (28 atoms, 108 k-points, light settings) on 16 vCPUs (AMD EPYC), summing to 2.3 min.", "r²SCAN+U search for the lowest filling of the orbitals, 2 runs (14 atoms, 16 k-points, spin-polarised, light settings): 7 to 36 s each on 4 vCPUs (AMD EPYC).", "r²SCAN+U relaxation (14 atoms, 6×6×6 k-mesh, spin-polarised, 7 steps): 66 s on 4 vCPUs (Intel Xeon Platinum 8375C).", "r²SCAN+U relaxation (28 atoms, 72 k-points, spin-polarised, 6 steps): 6 s on one H100 GPU.", "r²SCAN+U relaxation (14 atoms, 245 k-points, spin-polarised, 6 steps): 19 s on 16 vCPUs (AMD EPYC).", "r²SCAN+U single point with band energies, 4 runs (14 atoms, 245 k-points, spin-polarised): from 10 s (bands at 24 k-points) to 46 s (bands at 760 k-points) on 16 vCPUs (AMD EPYC), summing to 87 s.", "Together these used 93 vCPU-minutes and 6 s of an H100."]}}